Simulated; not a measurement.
{"series": "dissociative adsorption, as the cover of the other sites changes (reaction: PCl₃(g) → PCl₂* + Cl*; crystal: Si; face: (001)-2×1; at the two atoms of one dimer (bare Si and bare Si))", "what_changes": "the cover of the other sites", "about": "These values are gathered from the members' own records, and the series may have further members that aren't given here. A pair of members is compared in the methods that have both. The methods disagree on it if two put it in opposite orders, each by more than any stated margin, and it's otherwise too close to tell if one is within that margin. Signs are counted likewise. A percentage is null where the mean size is within the margin. Agreement between methods doesn't show that they're right.", "quantities": [{"quantity": "the adsorption energy, in eV", "methods_and_checks": ["Plane-wave PAW DFT on slabs in VASP 6.6.1, with no zero-point terms. A learned potential proposed the structures, r²SCAN+rVV10 converged them, and any other method is a single point on those. This sort of step missed our check against measurements. Against 3 measured activation energies of hydrides' and HCl's sticking on Si(001) and Ge(001), with zero-point terms added and the lowest of our mechanisms for each, r²SCAN+rVV10 was off by 0.33 eV on average (98% of their mean size), and too low in each. On the same structures the error was 0.26 eV (77%) in HSE06-D3(BJ), 0.21 eV (62%) in rev-vdW-DF2, 0.19 eV (57%) in RPBE. An apparent activation energy of sticking is only a rough measure of the saddle's energy from the gas. These checks, and any counts of repeated searches, are from calculations in our DFT code, another code. On our DFT code's structures for 81 cases, VASP's barriers and energies differed from that code's by a mean 0.016 eV in r²SCAN+rVV10 (1.4% of their mean size), by 0.009 eV or less in HSE06-D3(BJ) and RPBE (under 1%), and by 0.031 eV in rev-vdW-DF2 (3%). In the 38 quickest of 64 cases that were repeated whole, r²SCAN+rVV10's values differed by a median 0.013 eV (1%). But three of those searches ended with another path or site, and had values up to fourfold, or 1.5 eV, apart. RPBE has no dispersion term, so can put a state that dispersion binds, as it does a large adsorbed molecule, far too high. The methods' agreement is therefore also counted without it. A value “on a cluster” is a hybrid's on the slab, corrected to the named method on a cluster that is cut from it, and so isn't independent of that hybrid's."], "members": [{"member": "Cl", "r²SCAN+rVV10": -0.92, "HSE06-D3(BJ)": -1.1, "rev-vdW-DF2": -0.79, "RPBE": 0.41, "ωB97M-V on a cluster": -0.88}, {"member": "H", "r²SCAN+rVV10": -1.01, "HSE06-D3(BJ)": -1.18, "rev-vdW-DF2": -0.9, "RPBE": 0.0, "ωB97M-V on a cluster": -0.97}], "agreement": {"margin": 0.03, "all methods but RPBE and ωB97M-V on a cluster": {"on_each_member's_sign": {"agree": 2, "disagree": 0}, "on_each_pair's_order": {"agree": 1, "disagree": 0}}, "all methods": {"on_each_member's_sign": {"agree": 0, "disagree": 1, "too_close_to_tell": 1}, "on_each_pair's_order": {"agree": 1, "disagree": 0}}, "HSE06-D3(BJ) against r²SCAN+rVV10": {"on_each_member's_sign": {"agree": 2, "disagree": 0}, "on_each_pair's_order": {"agree": 1, "disagree": 0}, "mean_difference": -0.175, "mean_absolute_difference_as_percent_of_the_mean_size": 18.1, "mean_absolute_difference_in_changes_between_members_as_percent_of_their_mean_size": 11.1}, "rev-vdW-DF2 against r²SCAN+rVV10": {"on_each_member's_sign": {"agree": 2, "disagree": 0}, "on_each_pair's_order": {"agree": 1, "disagree": 0}, "mean_difference": 0.12, "mean_absolute_difference_as_percent_of_the_mean_size": 12.4, "mean_absolute_difference_in_changes_between_members_as_percent_of_their_mean_size": 22.2}, "RPBE against r²SCAN+rVV10": {"on_each_member's_sign": {"agree": 0, "disagree": 1, "too_close_to_tell": 1}, "on_each_pair's_order": {"agree": 1, "disagree": 0}, "mean_difference": 1.17, "mean_absolute_difference_as_percent_of_the_mean_size": 121.2, "mean_absolute_difference_in_changes_between_members_as_percent_of_their_mean_size": 355.6}, "ωB97M-V on a cluster against r²SCAN+rVV10": {"on_each_member's_sign": {"agree": 2, "disagree": 0}, "on_each_pair's_order": {"agree": 1, "disagree": 0}, "mean_difference": 0.04, "mean_absolute_difference_as_percent_of_the_mean_size": 4.1, "mean_absolute_difference_in_changes_between_members_as_percent_of_their_mean_size": 0.0}}}, {"quantity": "the reaction energy, in eV", "methods_and_checks": ["Plane-wave PAW DFT on slabs in VASP 6.6.1, with no zero-point terms. A learned potential proposed the structures, r²SCAN+rVV10 converged them, and any other method is a single point on those. This sort of step missed our check against measurements. Against 3 measured activation energies of hydrides' and HCl's sticking on Si(001) and Ge(001), with zero-point terms added and the lowest of our mechanisms for each, r²SCAN+rVV10 was off by 0.33 eV on average (98% of their mean size), and too low in each. On the same structures the error was 0.26 eV (77%) in HSE06-D3(BJ), 0.21 eV (62%) in rev-vdW-DF2, 0.19 eV (57%) in RPBE. An apparent activation energy of sticking is only a rough measure of the saddle's energy from the gas. These checks, and any counts of repeated searches, are from calculations in our DFT code, another code. On our DFT code's structures for 81 cases, VASP's barriers and energies differed from that code's by a mean 0.016 eV in r²SCAN+rVV10 (1.4% of their mean size), by 0.009 eV or less in HSE06-D3(BJ) and RPBE (under 1%), and by 0.031 eV in rev-vdW-DF2 (3%). In the 38 quickest of 64 cases that were repeated whole, r²SCAN+rVV10's values differed by a median 0.013 eV (1%). But three of those searches ended with another path or site, and had values up to fourfold, or 1.5 eV, apart. RPBE has no dispersion term, so can put a state that dispersion binds, as it does a large adsorbed molecule, far too high. The methods' agreement is therefore also counted without it. A value “on a cluster” is a hybrid's on the slab, corrected to the named method on a cluster that is cut from it, and so isn't independent of that hybrid's."], "members": [{"member": "Cl", "r²SCAN+rVV10": -2.83, "HSE06-D3(BJ)": -2.97, "rev-vdW-DF2": -2.59, "RPBE": -1.44, "ωB97M-V on a cluster": -2.9}, {"member": "H", "r²SCAN+rVV10": -3.2, "HSE06-D3(BJ)": -3.38, "rev-vdW-DF2": -2.97, "RPBE": -2.09, "ωB97M-V on a cluster": -3.34}], "agreement": {"margin": 0.03, "all methods but RPBE and ωB97M-V on a cluster": {"on_each_member's_sign": {"agree": 2, "disagree": 0}, "on_each_pair's_order": {"agree": 1, "disagree": 0}}, "all methods": {"on_each_member's_sign": {"agree": 2, "disagree": 0}, "on_each_pair's_order": {"agree": 1, "disagree": 0}}, "HSE06-D3(BJ) against r²SCAN+rVV10": {"on_each_member's_sign": {"agree": 2, "disagree": 0}, "on_each_pair's_order": {"agree": 1, "disagree": 0}, "mean_difference": -0.16, "mean_absolute_difference_as_percent_of_the_mean_size": 5.3, "mean_absolute_difference_in_changes_between_members_as_percent_of_their_mean_size": 10.8}, "rev-vdW-DF2 against r²SCAN+rVV10": {"on_each_member's_sign": {"agree": 2, "disagree": 0}, "on_each_pair's_order": {"agree": 1, "disagree": 0}, "mean_difference": 0.235, "mean_absolute_difference_as_percent_of_the_mean_size": 7.8, "mean_absolute_difference_in_changes_between_members_as_percent_of_their_mean_size": 2.7}, "RPBE against r²SCAN+rVV10": {"on_each_member's_sign": {"agree": 2, "disagree": 0}, "on_each_pair's_order": {"agree": 1, "disagree": 0}, "mean_difference": 1.25, "mean_absolute_difference_as_percent_of_the_mean_size": 41.5, "mean_absolute_difference_in_changes_between_members_as_percent_of_their_mean_size": 75.7}, "ωB97M-V on a cluster against r²SCAN+rVV10": {"on_each_member's_sign": {"agree": 2, "disagree": 0}, "on_each_pair's_order": {"agree": 1, "disagree": 0}, "mean_difference": -0.105, "mean_absolute_difference_as_percent_of_the_mean_size": 3.5, "mean_absolute_difference_in_changes_between_members_as_percent_of_their_mean_size": 18.9}}}]}